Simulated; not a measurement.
{"formula": "Sc13Os3Br16", "space_group": "Pnnm", "property": "relaxed structure and formation energy", "method": {"name": "r²SCAN+rVV10", "program": "dft", "known_error": "On layered crystals in our tests, it missed measured formation enthalpies by 0.08 eV per atom and volumes by 1.9% on average. Its competing phases and elements may have used any of our builds. Put on one zero, their energies agreed within 0.13 meV per atom in nine of ten, but about one magnetic run in fifty ended in another state."}, "notes": ["A learned potential took the relaxation's first steps, and DFT finished it. No distortion of lower symmetry was looked for, except any that an order of spins or orbitals brings, so the crystal may be unstable against one.", "The values with spin–orbit coupling rest on a further run, with no atom moved and the spins started along c. All the others leave it out.", "The hull is built from a list of measured and predicted phases of these elements, in the same method. Most of those were relaxed by a learned potential and then loosely by DFT, which in a few left the potential's cell as it was.", "In our tests the cohesive energies of 22 transition metals missed by 0.4 eV per atom on average, and a compound carries its elements' errors in proportion.", "The states at the Fermi level are averaged over about 0.1 eV.", "A label such as Sc1 counts that element's sites, in the structure's order.", "Our list of phases has no other structure of this formula, so none was compared.", "Without a U, r²SCAN+rVV10 can turn an insulating oxide or halide with moments into a metal.", "r²SCAN+rVV10 can give a metal moments that are too large, or that the real one lacks, and can choose the wrong order."], "caution": "Some of these results are doubtful; see the notes after them.", "values": {"formation_energy_eV_per_atom": -1.477, "energy_above_hull_meV_per_atom": 34, "cohesive_energy_eV_per_atom": 4.74, "band_gap_eV": 0.0, "states_at_fermi_level_per_eV_per_atom": 0.32, "unenhanced_sommerfeld_coefficient_mJ_per_K2_per_mol_of_atoms": 0.76, "density_g_per_cm3": 4.57, "volume_Å3_per_atom": 27.66, "magnetic_order": "ferrimagnetic", "kind_of_order_is_decided_in_this_method": false, "net_moment_μB_per_formula_unit": 1.0, "formation_energy_with_spin_orbit_eV_per_atom": -1.475, "band_gap_with_spin_orbit_eV": 0.0, "states_at_fermi_level_with_spin_orbit_per_eV_per_atom": 0.32, "dimensions_of_bonding": 2, "is_polar": false, "nearest_neighbours_Å": {"Sc–Os": 2.63, "Sc–Br": 2.67}, "neighbours": {"Sc1": "6 Br (2 at 2.69 and 4 at 2.74 Å) [ScBr₆ octahedron, angles 81 to 99°]", "Sc2 and Sc3": "2 Os at 2.69 to 2.72 Å, 4 Br at 2.72 to 2.91 Å and 6 Sc at 3.22 to 3.37 Å", "Sc4": "4 Br (3 at 2.67 to 2.88 and 1 at 3.28 Å), 2 Os at 2.67 and 2.77 Å and 5 Sc at 3.15 to 3.37 Å", "Sc5": "2 Os at 2.63 and 2.76 Å, 4 Br (3 at 2.77 to 2.89 and 1 at 3.28 Å) and 5 Sc at 3.15 to 3.34 Å", "Os1": "8 Sc (4 at 2.76 and 4 at 2.77 Å) and 2 Os at 3.03 Å", "Os2": "8 Sc at 2.63 to 2.72 Å and 2 Os at 2.90 and 3.03 Å", "Br1 and Br5": "3 Sc at 2.69 to 2.83 Å", "Br2 and Br4": "4 Sc (2 at 2.72 to 2.81 and 2 at 3.28 Å, the nearest two 71 to 72° apart)", "Br3": "2 Sc at 2.67 Å (74° apart)", "Br6": "4 Sc at 2.74 to 2.91 Å"}, "lowest_mixture_of_other_formulas": [{"formula": "Sc4OsBr5", "space_group": "P4_2/nnm", "share_of_atoms": 0.938, "formation_energy_eV_per_atom": -1.522, "structure_is_by_analogy": true}, {"formula": "Sc2Br3", "space_group": "C2/m", "share_of_atoms": 0.052, "formation_energy_eV_per_atom": -1.622, "structure_is_from": "Alexandria"}, {"formula": "Sc", "share_of_atoms": 0.01}], "energy_above_that_mixture_meV_per_atom": 34}, "structure": {"cell": {"a": 10.551, "b": 18.755, "c": 8.947}, "sites": [["Sc", "2a", 0, 0, 0], ["Sc", "4g", 0.0536, 0.3813, 0], ["Sc", "4g", 0.2085, 0.5302, 0], ["Sc", "8h", 0.1071, 0.6046, 0.3209], ["Sc", "8h", 0.1811, 0.4389, 0.3185], ["Os", "2d", 0, 0.5, 0.5], ["Os", "4f", 0, 0.5, 0.1618], ["Br", "4g", 0.1305, 0.877, 0], ["Br", "4g", 0.1908, 0.6751, 0], ["Br", "4g", 0.2826, 0.2003, 0], ["Br", "4g", 0.3183, 0.3986, 0], ["Br", "8h", 0.0898, 0.3024, 0.2657], ["Br", "8h", 0.1397, 0.0532, 0.2322]], "relaxed_in": "r²SCAN+rVV10", "before_relaxation": {"source": "a calculated one from the Materials Project", "space_group": "Pnnm", "cell": {"a": 10.759, "b": 19.323, "c": 9.027}, "sites": [["Sc", "2a", 0, 0, 0], ["Sc", "4g", 0.0531, 0.3825, 0], ["Sc", "4g", 0.2016, 0.5294, 0], ["Sc", "8h", 0.1039, 0.6031, 0.3207], ["Sc", "8h", 0.1775, 0.4399, 0.318], ["Os", "2d", 0, 0.5, 0.5], ["Os", "4f", 0, 0.5, 0.1626], ["Br", "4g", 0.1314, 0.8815, 0], ["Br", "4g", 0.1885, 0.6717, 0], ["Br", "4g", 0.2889, 0.1979, 0], ["Br", "4g", 0.3132, 0.4009, 0], ["Br", "8h", 0.0901, 0.3057, 0.2647], ["Br", "8h", 0.1411, 0.0513, 0.2263]]}}, "notes_on_the_results": {"notes": ["Through its 4 to 6 Br, each Sc shares edges with 2 to 4 Sc, and corners with 2 to 8 Sc (Sc–Br–Sc 67 to 150°). That count leaves out Os.", "The strongest bonds, judged by their lengths, form layers, and the shortest contact between those is Br–Br at 3.67 Å.", "The formation energy is relative to hcp Sc (ferromagnetic in r²SCAN+rVV10, unlike the real metal; the moments lower that metal by about 40 meV per Sc atom), hcp Os and solid Br₂.", "The relaxed crystal is itself among the listed phases, one from the Materials Project, and the Materials Project or the COD lists a sample in its space group.", "The magnetic order is undecided, since the lowest states are too close to rank with confidence."]}, "run_times": {"relaxation_and_ground_state": ["The learned potential PET-MAD, first guess at the structure, which DFT may not use (64 atoms): 16 s on 4 vCPUs (AMD EPYC).", "r²SCAN+rVV10 single point, 15 runs: from 23 s (64 atoms, 12 k-points, light settings) to 3.7 min (128 atoms, 9 k-points, spin-polarised, light settings) on 16 vCPUs, summing to 22 min.", "r²SCAN+rVV10 relaxation, 3 runs (64 atoms, spin-polarised): from 3.0 min to 5.3 min (both of those: 60 k-points, 2 steps) on 16 vCPUs (Intel Xeon), summing to 13 min.", "r²SCAN+rVV10 single point with band energies, 2 runs (64 atoms, 60 k-points, spin-polarised): 4.5 min (bands at 9 k-points) and 6.0 min (bands at 51 k-points) on 16 vCPUs (Intel Xeon).", "r²SCAN+rVV10 single point with density of states (64 atoms, 18 k-points, 144-point k-mesh for the density of states, spin-polarised): 3.0 min on 16 vCPUs (Intel Xeon).", "r²SCAN+rVV10+SOC single point with density of states (64 atoms, 18 k-points, 144-point k-mesh for the density of states): 22 min on 16 vCPUs (Intel Xeon).", "Together these used 19 vCPU-hours."]}}